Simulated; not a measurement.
{"formula": "Zr3(AsO4)4(O2)2", "space_group": "P-1", "property": "surface energy and band edges", "of": {"face": "(1 -1 1)", "termination": "O (out of 3 O), with 2 O (out of 3 O) at 0.41 Å and O at 0.65 Å beneath it as cut"}, "method": {"name": "r²SCAN on a slab, with HSE06 for the band edges that are marked so", "program": "dft", "known_error": "Magnets with a gap are untested, and on ten faces of other crystals ionisation energies were on average 0.8 eV too low in r²SCAN and 0.4 eV off in HSE06, and up to 1.7 and 1.1 too low."}, "notes": ["The slab was started in the crystal's magnetic order, and no other was tried at the face.", "The band edges are the crystal's own, and leave out the face's states in the gap.", "The moments are sizes, for each element's outermost atoms, however deep those lie. Each is within a sphere whose radius is about 0.4 of its atom's shortest bond, so a change in that bond at the face changes the value by that alone.", "The cut isn't flat, but goes round some atoms.", "The cut breaks 4.1 As–O (1.66 to 1.67 Å) bonds per nm², for the two new faces together.", "The slab's atoms weren't shaken in DFT, so any distortion that orders the orbitals at the face may have been missed. In our tests with a U on six faces whose ions have a choice of orbitals, shaking lowered two surface energies, by 12 and 23%.", "The slab is bare and stoichiometric. A learned potential (PET-OMat) chose its cut and starting positions, from which r²SCAN relaxed it, with its middle held. A reconstruction may have been missed.", "The remaining notes are on the crystal's structure and ground state.", "Where the moments lie on non-metals, the gap in r²SCAN can be far narrower than a hybrid functional's.", "r²SCAN can choose the wrong magnetic order, or give one to a crystal that really has none."], "caution": "Some of these results are doubtful; see the notes after them.", "values": {"surface_energy_J_per_m2": 0.47, "ionisation_energy_eV": 7.44, "electron_affinity_eV": 5.8, "ionisation_energy_hse06_eV": 8.25, "electron_affinity_hse06_eV": 5.09, "gap_at_face_eV": 1.12, "empty_surface_states_below_conduction_bottom_eV": 0.52, "tensile_surface_stress_averaged_over_directions_N_per_m": 1.3, "outer_atoms_move_out_from_slab_middle_A": {"O": -0.2}, "moment_within_spheres_of_topmost_atoms_μB": {"O": 0.64}, "their_moment_within_spheres_in_the_crystal_μB": {"O": 0.64}}, "structure": {"cell": {"a": 5.564, "b": 8.879, "c": 9.444, "alpha": 111.51, "beta": 90.56, "gamma": 90.64}, "sites": [["Zr", "1a", 0, 0, 0], ["Zr", "2i", 0.2748, 0.7251, 0.4235], ["As", "2i", 0.2065, 0.3115, 0.3444], ["As", "2i", 0.2393, 0.1339, 0.7073], ["O", "2i", 0.0236, 0.2626, 0.704], ["O", "2i", 0.0712, 0.6738, 0.5866], ["O", "2i", 0.182, 0.0812, 0.8601], ["O", "2i", 0.1955, 0.1546, 0.1732], ["O", "2i", 0.2363, 0.9674, 0.5506], ["O", "2i", 0.2647, 0.6471, 0.9335], ["O", "2i", 0.2856, 0.79, 0.96], ["O", "2i", 0.2869, 0.4754, 0.3074], ["O", "2i", 0.4101, 0.2716, 0.4557], ["O", "2i", 0.4905, 0.7742, 0.2637]], "relaxed_in": "r²SCAN", "starting_structure": "a calculated one from the Alexandria database", "slab": {"atoms": 135, "thickness_A": 22.4, "surface_cell": {"a": 10.32, "b": 10.43, "gamma": 115.9}}}, "ground_state": {"method": "r²SCAN", "program": "dft", "energy_above_hull_meV_per_atom": 74, "magnetic_order": "antiferromagnetic"}, "notes_on_the_results": {"notes": ["Relaxing forms new As–O bonds of 1.69 Å in place of severed ones.", "It moves O atoms by up to 2.0 Å, so the values are of a face that has rearranged, and may no longer end as it was cut.", "The surface stress isn't converged with thickness: a thinner slab gives 1.8 N/m.", "Another cut of this face gives 0.49 J/m²."]}, "run_times": {"this_property": ["The learned potential PET-OMat, first guess at the structure, which DFT may not use (27 atoms): 17 s on 4 vCPUs (AMD EPYC).", "The learned potential PET-OMat, screening and relaxations of candidate slabs, 4 runs: from 2.5 min (at most 96 atoms, 1 face) to 11 min (at most 96 atoms, 13 faces) on 16 vCPUs, summing to 26 min.", "r²SCAN relaxation in a fixed cell, 9 runs (spin-polarised, cell with vacuum): from 2.7 min (54 atoms, 6 k-points, 13 steps) to 28 min (135 atoms, 9 k-points, 11 steps) on 16 vCPUs, summing to 1.9 h.", "r²SCAN single point, 20 runs (spin-polarised): from 27 s (27 atoms, 90 k-points) to 46 min (81 atoms, 70 k-points, cell with vacuum) on 16 vCPUs, summing to 2.2 h.", "r²SCAN single point with band energies, 5 runs (spin-polarised): from 10 s (27 atoms, 16 k-points, bands at 1 k-point) to 19 min (135 atoms, 9 k-points, bands at 14 k-points, cell with vacuum) on 16 vCPUs, summing to 41 min.", "HSE06 single point, 5 runs (spin-polarised): from 55 s (27 atoms, 16 k-points) to 13 min (81 atoms, 4 k-points, cell with vacuum) on 16 vCPUs, summing to 41 min.", "Together these used 94 vCPU-hours.", "These runs were for 5 cuts of its faces together."]}}